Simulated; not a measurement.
{"formula": "Nd3BeCrS7", "space_group": "P6_3", "property": "infrared spectrum", "method": {"name": "r²SCAN, from the harmonic vibrations at Γ and the Born charges, with those charges from Berry phases, and with the electronic permittivity in HSE06", "program": "our DFT code", "known_error": "In our tests of r²SCAN on 200 measured infrared and Raman lines of 41 crystals, half of the frequencies were within 1.6% and nine in ten within 7%, soft ones worst, but no intensity was compared with a measurement; none of those tests used our PAW files with 4f in the core or was on a magnet."}, "notes": ["In our tests HSE06's electronic permittivity was 5% below the measured one in MnO, and 7 to 25% below PBEsol+U's in four oxides.", "By symmetry, the optical modes are 12E2, seen in Raman spectra alone; 11A + 11E1, seen in both Raman and infrared spectra; and 12B, seen in neither.", "Only a few kinds of bond are examined in naming a mode's motion, so it may also stretch others.", "The lines are at their harmonic, transverse frequencies. Stability away from Γ wasn't calculated. Intensities are areas, averaged over directions and for a mole of the formula as it's written. A relative one has the largest as 100, and is null where symmetry forbids the line. Brackets give the direction of the field that is absorbed. Only the main shares of the kinetic energy are given.", "The remaining notes are on the crystal's structure and ground state.", "Nd is calculated as trivalent, with its 4f electrons held in the core, so their moment and levels are left out. Its PAW file is pslibrary's, regenerated with an added f projector that was set by agreement with VASP.", "r²SCAN can choose the wrong magnetic order, or give one to a crystal that really has none."], "caution": "Some of these results are doubtful; see the notes after them.", "values": {"infrared_active_lines": 22, "strongest_line_cm-1": 164, "its_intensity_km_per_mol": 1084, "total_intensity_km_per_mol": 6004, "highest_polar_longitudinal_frequency_cm-1": 547, "lines": [{"frequency_cm-1": 55, "symmetry": "A (∥ c)", "relative_intensity": 0, "raman_active": true, "kinetic_energy": "Nd 84%"}, {"frequency_cm-1": 72, "symmetry": "B", "relative_intensity": null, "raman_active": false, "kinetic_energy": "Nd 91%"}, {"frequency_cm-1": 74, "symmetry": "E2", "relative_intensity": null, "raman_active": true, "kinetic_energy": "Nd 89%"}, {"frequency_cm-1": 76, "symmetry": "E1 (⊥ c)", "relative_intensity": 0, "raman_active": true, "kinetic_energy": "Nd 88%"}, {"frequency_cm-1": 84, "symmetry": "E2", "relative_intensity": null, "raman_active": true, "kinetic_energy": "Nd 88%"}, {"frequency_cm-1": 91, "symmetry": "B", "relative_intensity": null, "raman_active": false, "kinetic_energy": "Nd 83%"}, {"frequency_cm-1": 92, "symmetry": "A (∥ c)", "relative_intensity": 7, "raman_active": true, "kinetic_energy": "S 46%, Cr 34%, Nd 20%"}, {"frequency_cm-1": 100, "symmetry": "E1 (⊥ c)", "relative_intensity": 6, "raman_active": true, "kinetic_energy": "Nd 83%"}, {"frequency_cm-1": 116, "symmetry": "E2", "relative_intensity": null, "raman_active": true, "kinetic_energy": "Nd 87%"}, {"frequency_cm-1": 132, "symmetry": "E1 (⊥ c)", "relative_intensity": 24, "raman_active": true, "kinetic_energy": "S 44%, Cr 28%, Nd 27%"}, {"frequency_cm-1": 142, "symmetry": "B", "relative_intensity": null, "raman_active": false, "kinetic_energy": "Nd 95%"}, {"frequency_cm-1": 164, "symmetry": "E1 (⊥ c)", "relative_intensity": 100, "raman_active": true, "kinetic_energy": "S 69%, Nd 23%", "motion": "shifts BeS₄ groups"}, {"frequency_cm-1": 167, "symmetry": "A (∥ c)", "relative_intensity": 1, "raman_active": true, "kinetic_energy": "Nd 90%"}, {"frequency_cm-1": 174, "symmetry": "A (∥ c)", "relative_intensity": 16, "raman_active": true, "kinetic_energy": "S 84%"}, {"frequency_cm-1": 175, "symmetry": "E2", "relative_intensity": null, "raman_active": true, "kinetic_energy": "S 79%"}, {"frequency_cm-1": 187, "symmetry": "B", "relative_intensity": null, "raman_active": false, "kinetic_energy": "S 95%", "motion": "turns BeS₄ groups"}, {"frequency_cm-1": 189, "symmetry": "E2", "relative_intensity": null, "raman_active": true, "kinetic_energy": "Cr 52%, S 47%"}, {"frequency_cm-1": 198, "symmetry": "A (∥ c)", "relative_intensity": 22, "raman_active": true, "kinetic_energy": "S 82%, Nd 15%"}, {"frequency_cm-1": 205, "symmetry": "B", "relative_intensity": null, "raman_active": false, "kinetic_energy": "S 50%, Cr 48%"}, {"frequency_cm-1": 210, "symmetry": "E2", "relative_intensity": null, "raman_active": true, "kinetic_energy": "S 86%", "motion": "turns BeS₄ groups"}, {"frequency_cm-1": 219, "symmetry": "A (∥ c)", "relative_intensity": 18, "raman_active": true, "kinetic_energy": "S 86%", "motion": "turns BeS₄ groups"}, {"frequency_cm-1": 220, "symmetry": "E1 (⊥ c)", "relative_intensity": 5, "raman_active": true, "kinetic_energy": "S 94%"}, {"frequency_cm-1": 222, "symmetry": "B", "relative_intensity": null, "raman_active": false, "kinetic_energy": "S 91%"}, {"frequency_cm-1": 229, "symmetry": "E1 (⊥ c)", "relative_intensity": 11, "raman_active": true, "kinetic_energy": "S 97%"}, {"frequency_cm-1": 234, "symmetry": "E2", "relative_intensity": null, "raman_active": true, "kinetic_energy": "S 95%"}, {"frequency_cm-1": 236, "symmetry": "B", "relative_intensity": null, "raman_active": false, "kinetic_energy": "S 79%", "motion": "shifts BeS₄ groups"}, {"frequency_cm-1": 243, "symmetry": "E2", "relative_intensity": null, "raman_active": true, "kinetic_energy": "S 90%"}, {"frequency_cm-1": 246, "symmetry": "E1 (⊥ c)", "relative_intensity": 3, "raman_active": true, "kinetic_energy": "S 98%"}, {"frequency_cm-1": 256, "symmetry": "E1 (⊥ c)", "relative_intensity": 31, "raman_active": true, "kinetic_energy": "S 94%"}, {"frequency_cm-1": 259, "symmetry": "A (∥ c)", "relative_intensity": 68, "raman_active": true, "kinetic_energy": "Cr 54%, S 46%", "motion": "stretches Cr–S"}, {"frequency_cm-1": 262, "symmetry": "E2", "relative_intensity": null, "raman_active": true, "kinetic_energy": "S 64%, Cr 35%", "motion": "stretches Cr–S"}, {"frequency_cm-1": 275, "symmetry": "E2", "relative_intensity": null, "raman_active": true, "kinetic_energy": "S 93%"}, {"frequency_cm-1": 287, "symmetry": "E2", "relative_intensity": null, "raman_active": true, "kinetic_energy": "S 97%"}, {"frequency_cm-1": 290, "symmetry": "E1 (⊥ c)", "relative_intensity": 66, "raman_active": true, "kinetic_energy": "S 81%, Cr 15%"}, {"frequency_cm-1": 292, "symmetry": "B", "relative_intensity": null, "raman_active": false, "kinetic_energy": "S 99%"}, {"frequency_cm-1": 305, "symmetry": "A (∥ c)", "relative_intensity": 4, "raman_active": true, "kinetic_energy": "S 96%", "motion": "bends BeS₄ groups"}, {"frequency_cm-1": 311, "symmetry": "B", "relative_intensity": null, "raman_active": false, "kinetic_energy": "S 63%, Cr 36%", "motion": "stretches Cr–S"}, {"frequency_cm-1": 319, "symmetry": "A (∥ c)", "relative_intensity": 6, "raman_active": true, "kinetic_energy": "S 98%", "motion": "stretches Cr–S"}, {"frequency_cm-1": 321, "symmetry": "B", "relative_intensity": null, "raman_active": false, "kinetic_energy": "S 96%", "motion": "bends BeS₄ groups"}, {"frequency_cm-1": 327, "symmetry": "A (∥ c)", "relative_intensity": 6, "raman_active": true, "kinetic_energy": "S 97%", "motion": "stretches Be–S symmetrically"}, {"frequency_cm-1": 335, "symmetry": "B", "relative_intensity": null, "raman_active": false, "kinetic_energy": "S 88%", "motion": "stretches Be–S symmetrically"}, {"frequency_cm-1": 341, "symmetry": "E1 (⊥ c)", "relative_intensity": 7, "raman_active": true, "kinetic_energy": "S 59%, Cr 38%", "motion": "stretches Cr–S"}, {"frequency_cm-1": 481, "symmetry": "E1 (⊥ c)", "relative_intensity": 88, "raman_active": true, "kinetic_energy": "Be 87%", "motion": "stretches Be–S antisymmetrically"}, {"frequency_cm-1": 500, "symmetry": "E2", "relative_intensity": null, "raman_active": true, "kinetic_energy": "Be 84%, S 15%", "motion": "stretches Be–S antisymmetrically"}, {"frequency_cm-1": 524, "symmetry": "A (∥ c)", "relative_intensity": 64, "raman_active": true, "kinetic_energy": "Be 89%", "motion": "stretches Be–S antisymmetrically"}, {"frequency_cm-1": 533, "symmetry": "B", "relative_intensity": null, "raman_active": false, "kinetic_energy": "Be 90%", "motion": "stretches Be–S antisymmetrically"}]}, "structure": {"cell": {"a": 9.897, "c": 6.065}, "sites": [["Nd", "6c", 0.1518, 0.3926, 0], ["Be", "2b", "1/3", "2/3", 0.4134], ["Cr", "2a", 0, 0, 0.3169], ["S", "2b", "1/3", "2/3", 0.76], ["S", "6c", 0.0873, 0.22, 0.5725], ["S", "6c", 0.1056, 0.5823, 0.2858]], "relaxed_in": "r²SCAN", "starting_structure": "a calculated one from the Materials Project"}, "ground_state": {"method": "r²SCAN", "program": "our DFT code", "energy_above_hull_meV_per_atom": 32, "magnetic_order_without_4f_moments": "antiferromagnetic"}, "notes_on_the_results": {"notes": ["The second strongest line, at 481 cm⁻¹, is 88% as strong as the strongest, so a small error could make them change places.", "The Born charges, as means over directions and each element's atoms, are 4.13 for Nd, 1.71 for Be, 2.21 for Cr and −2.33 for S. A line's dipole needn't follow from the mean Born charges, since their principal values run from 3.28 to 5.20 for Nd, from 1.42 to 3.80 for Cr and from −3.12 to −1.82 for S.", "The remaining notes are on the crystal's structure and ground state.", "Without a U, the gap in r²SCAN of a compound with moments on an open d shell can be several times too narrow."]}, "run_times": {"this_property": ["Our DFT code, r²SCAN finite-difference Γ-point phonons with their ground state (24 atoms, 80 k-points, spin-polarised): 37 min on 16 vCPUs (AMD EPYC).", "Our DFT code, r²SCAN single point with Berry-phase polarisation, 25 runs (24 atoms, 96 k-points, spin-polarised): 29 to 91 s each on 16 vCPUs, summing to 27 min.", "Our DFT code, HSE06 single point (24 atoms, 36 k-points, spin-polarised): 14 min on 16 vCPUs (AMD EPYC).", "Our DFT code, HSE06 DFPT permittivity and Born charges with their ground state (24 atoms, 36 k-points, spin-polarised): 5.1 h on 32 vCPUs (AMD EPYC).", "Together these used 184 vCPU-hours."]}}